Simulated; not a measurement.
{"formula": "WMoFeB2", "space_group": "Imm2", "property": "electric field gradients and quadrupole couplings", "method": {"name": "r²SCAN", "program": "dft", "known_error": "In our tests on 74 crystals, none a known magnet or with a U, 83 quadrupole couplings lay typically 10% from the measured ones, but small ones can be far off, and in four salts with nearly degenerate d orbitals Fe's Mössbauer splittings were mostly 1.6 to 3 times too large."}, "notes": ["The gradients are for atoms at rest. Vzz is the tensor's principal value of largest size. A coupling is the size of eQVzz/h, for the isotope's tabulated quadrupole moment Q (Stone, IAEA, INDC(NDS)-0833, 2021).", "Spin–orbit coupling is left out, which can move the gradients at and beside W. In our tests it moved some heavy elements' by next to nothing, and Bi's in Bi₂Se₃ by over half.", "We haven't compared a gradient at W with measurement, so the known error doesn't cover it.", "The gradients are those of the magnetic state, whose order, uneven filling of the orbitals or slight distortion can give a site a gradient or an asymmetry that the structure's symmetry forbids. Where it makes a site's atoms differ, the largest is given. An NQR line leaves out the hyperfine field of that order, which would split it.", "The remaining notes are on the crystal's structure and ground state.", "r²SCAN puts the magnetic metals Cr, Fe and Co too low in energy beside many of their compounds, so one that has been made can seem unstable, most of all where that element is among its competing phases.", "r²SCAN can give a metal moments that are too large, or that the real one lacks, and can choose the wrong order."], "caution": "Some of these results are doubtful; see the notes after them.", "structure": {"cell": {"a": 3.12, "b": 4.643, "c": 7.141}, "sites": [["W", "2a", 0, 0, 0], ["Mo", "2a", 0, 0, 0.4066], ["Fe", "2b", 0, 0.5, 0.204], ["B", "4d", 0, 0.3035, 0.7036]], "relaxed_in": "r²SCAN", "starting_structure": "a calculated one from the Open Quantum Materials Database"}, "values": {"sites": {"W": {"Vzz_1e21_V_per_m2": 2.02, "asymmetry": 0.65}, "Mo": {"Vzz_1e21_V_per_m2": 1.51, "asymmetry": 0.14, "isotope": "95Mo", "quadrupole_coupling_size_MHz": 0.802, "highest_NQR_line_MHz": 0.24}, "Fe": {"Vzz_1e21_V_per_m2": 2.4, "asymmetry": 0.42}, "B": {"Vzz_1e21_V_per_m2": -0.32, "asymmetry": 0.63, "Vzz_axis": "along a", "isotope": "11B", "quadrupole_coupling_size_MHz": 0.315, "highest_NQR_line_MHz": 0.168}}}, "ground_state": {"method": "r²SCAN", "program": "dft", "energy_above_hull_meV_per_atom": 26, "magnetic_order": "antiferromagnetic"}, "notes_on_the_results": {"notes": ["By Löwdin's projections, B's p orbital along the axis of Vzz holds 0.94 electrons, and the two across it 0.90 each on average. These counts move charge from anions to cations, so they compare only between sites with like neighbours, and to about 0.03 electron. In our tests an imbalance of under 0.2 electron followed the gradient poorly.", "At W, Mo and Fe, a coarser mesh of k-points may change the gradient by up to a quarter, or by 0.04 × 10²¹ V/m² where it is small.", "The remaining notes are on the crystal's structure and ground state.", "In its magnetic order, a distortion strains the crystal by up to 0.3% and shifts atoms by up to 0.01 Å, which is averaged out in the structure that is given."]}, "run_times": {"this_property": ["r²SCAN single point with electric field gradients, 2 runs (10 atoms, spin-polarised): 3.2 min (1,920 k-points) and 7.3 min (4,200 k-points) on 16 vCPUs (AMD EPYC).", "r²SCAN single point (10 atoms, 1,024 k-points, spin-polarised): 1.8 min on 16 vCPUs (AMD EPYC).", "Together these used 3.3 vCPU-hours."]}}